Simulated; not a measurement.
{"material": "amorphous SiO₂/largely crystalline HfO₂ with an oxide layer of 75% P and 25% Li", "family": "dipole layers between amorphous silica and largely crystalline hafnia", "design": {"dopant": "Li", "codopant": "P", "share": 75}, "added_cations_1e14_per_cm2": {"Li": 1.81, "P": 5.44}, "method": "Learned potentials made this structure. NEP89 quenched the two films, and PET-MAD relaxed them, and then, with every mass set to 25 u, melted the middle of the stack at 5000 K, held it at 3200 K for 4.5 ps, cooled it to 1400 K in 9 ps and then to 100 K, and relaxed it. r²SCAN at 500 eV (PAW, Γ point, dipole correction) then relaxed it for up to 12 steps, towards 0.12 eV/Å. Atoms tagged 0 stayed where the potentials put them, and those tagged 2 moved as one body. The undoped stacks' and crystalline oxides' values were calculated beforehand in the DFT code, with the same PAW files. A threshold shift is the vacuum step of a blank, which is the same stack with a layer of HfO₂, less this stack's. In trials with P alone, no chain of bonds joined the silica to the hafnia in 3 of 16 cells. The shift of such a cell is that of two separate faces with the oxide between them, and not of a bonded gate stack.", "check_against_measurements": "This method missed its check: for six elements, differences between mean shifts were 0.32 V off, where 0.25 was allowed and predicting no change gives 0.44. That supports a large change's direction, and not its size. The other quantities are unchecked. No measured shift was compared for Li. No measured shift was compared for P.", "limits": "There is no silicon channel, gate metal or fixed charge, and the layer was put at the interface by hand. The potentials have no explicit long-range electrostatics. PET-MAD's energies favour large dipoles more than r²SCAN's do, so it probably exaggerates differences between layers. The slab's free faces can set its gap. The melt's height is fixed by an assumed volume for each oxide, which the added thickness mostly repeats.", "note": "This is one small glass. Its step scatters from glass to glass by 0.6 to 1.2 V, depending on the layer, so only the mean of many is a prediction. A state's shares are as the DFT code divides it among the atoms, and another division would give other shares.", "zero_of_the_shifts": "The blank only adds HfO₂ to HfO₂, which should shift nothing, yet its vacuum step lies 0.26 ± 0.05 V from that of the stack with no layer, for an unknown cause. So the zero of these shifts is unsure by about that much, and those from the blank were mostly more negative than the measured ones.", "threshold_shift_of_all_cells_V": {"mean": -0.681, "standard_error": 0.123, "cells": 127, "mean_from_the_stack_with_no_layer": -0.417}, "r2SCAN": {"vacuum_step_hafnia_less_silica_eV": -3.589, "slab_gap_eV": 2.378, "highest_filled_state_shares": {"O": 0.95, "Si": 0.05, "Hf": 0.0, "P": 0.0, "Li": 0.0}, "lowest_empty_state_shares": {"O": 0.39, "Si": 0.0, "Hf": 0.6, "P": 0.0, "Li": 0.0}, "threshold_shift_V": 2.822, "largest_force_left_eV_per_angstrom": 0.118, "dopants": {"Li": {"effective_coordination_number": 2.69, "oxygen_bond_angstrom": 1.97, "share_of_its_oxygens_on_Si": 0.29, "share_of_its_oxygens_on_Hf": 0.43}, "P": {"effective_coordination_number": 3.87, "oxygen_bond_angstrom": 1.537, "share_of_its_oxygens_on_Si": 0.0, "share_of_its_oxygens_on_Hf": 0.87}}, "Si_O_Si_bridges": 48, "oxygens_on_one_Si": 1, "O_O_bonds": 0}, "structure_from_the_learned_potentials": {"cell_angstrom": [10.5, 10.5, 30.0], "elements": "O Si Si O O Si Si O O Si O O O O O O Si Si O O O O O Si O O O O O Si O O Si Si Si O O O O O Si O Si O O Si O Si O O O O O O Si Si Si O Si O Si O O O O O Si Si Si O O O O O Hf O O O O O Hf O Hf O Hf O O O O Hf O O O O O Hf O Hf Hf O Hf O O Hf Hf O O O O Hf O O Hf O O Hf Hf O Hf Hf O Hf Hf O O O Hf O O O O Hf O Hf O O Hf Hf O O O O O O O P Li O O O Li O O P O P P O O O O P O P O O O O", "tags": "100010010110110111110011000011111010011100101100100110011100101100100111222212212121221211222221122221211212112212211212111111212112211222111111111111111111111111111111", "positions_angstrom": [[0.956, 3.894, 10.819], [0.858, 0.258, 6.747], [0.683, 7.931, 6.399], [0.767, 7.976, 8.03], [4.331, 2.414, 12.626], [5.648, 7.048, 6.654], [1.409, 3.101, 6.812], [7.215, 5.769, 16.059], [6.904, 7.275, 5.602], [2.892, 1.803, 12.235], [0.016, 9.756, 12.172], [8.52, 2.298, 8.275], [2.647, 1.289, 16.134], [6.163, 0.697, 12.662], [2.857, 6.079, 8.119], [2.513, 0.228, 12.546], [2.431, 6.657, 12.23], [5.765, 2.08, 13.373], [9.166, 7.586, 11.478], [1.898, 9.174, 10.4], [10.346, 3.455, 6.554], [1.143, 9.414, 5.865], [1.816, 2.758, 13.013], [9.308, 9.226, 11.196], [4.306, 6.373, 5.998], [8.108, 4.556, 7.053], [7.948, 8.412, 7.686], [8.141, 2.042, 5.802], [7.964, 9.945, 11.573], [7.576, 2.512, 9.648], [8.211, 5.209, 11.964], [2.122, 6.481, 10.646], [5.088, 7.633, 11.341], [8.178, 8.204, 6.066], [6.419, 10.386, 11.149], [1.36, 10.481, 8.27], [1.685, 6.778, 5.872], [2.681, 1.954, 10.624], [6.447, 9.449, 9.668], [1.784, 8.064, 12.759], [8.206, 0.493, 6.355], [6.148, 6.028, 7.802], [8.379, 3.639, 12.292], [6.993, 0.261, 7.45], [1.541, 5.441, 12.924], [1.615, 9.509, 11.975], [1.627, 2.932, 8.399], [8.802, 3.104, 6.878], [9.889, 9.397, 9.699], [5.395, 8.51, 7.383], [6.852, 3.969, 9.304], [8.573, 2.804, 10.917], [4.54, 6.978, 9.926], [9.749, 0.4, 6.869], [2.838, 5.842, 6.525], [2.165, 3.295, 9.884], [8.01, 6.482, 11.021], [6.586, 7.061, 11.46], [6.639, 9.308, 8.119], [1.596, 1.596, 6.179], [0.887, 3.962, 12.454], [2.412, 4.269, 6.24], [5.154, 9.228, 11.608], [6.586, 1.349, 10.186], [9.667, 7.594, 5.876], [8.064, 9.692, 5.36], [3.302, 5.982, 9.64], [0.899, 9.18, 9.12], [7.376, 5.182, 8.37], [8.205, 6.12, 9.44], [9.878, 3.687, 13.01], [3.402, 4.369, 9.888], [4.66, 6.536, 22.828], [4.33, 8.285, 24.639], [3.182, 10.036, 24.213], [7.139, 4.786, 24.593], [8.65, 4.814, 20.876], [9.583, 8.288, 24.636], [7.182, 10.039, 22.633], [1.712, 0.506, 18.364], [0.518, 1.286, 23.107], [6.038, 1.309, 20.581], [5.775, 4.785, 23.115], [8.879, 6.367, 18.873], [3.185, 3.035, 24.211], [1.887, 4.791, 24.589], [0.164, 2.12, 17.031], [7.188, 6.53, 22.631], [5.376, 6.809, 20.384], [7.816, 10.099, 20.53], [4.658, 3.036, 22.82], [4.656, 10.038, 22.829], [9.909, 6.539, 22.823], [1.885, 1.286, 24.579], [9.582, 4.791, 24.64], [2.134, 9.999, 20.41], [0.856, 6.349, 19.105], [8.438, 6.536, 24.216], [5.773, 1.288, 23.118], [9.58, 1.282, 24.635], [8.436, 3.037, 24.221], [4.959, 6.884, 16.567], [1.932, 3.04, 22.627], [2.515, 2.827, 20.491], [3.281, 7.702, 17.471], [7.188, 3.036, 22.635], [3.359, 1.025, 20.63], [9.908, 3.04, 22.831], [0.863, 1.289, 20.771], [10.238, 1.411, 19.067], [9.902, 10.036, 22.818], [7.141, 8.285, 24.585], [10.111, 4.794, 19.389], [1.932, 10.033, 22.626], [1.937, 6.535, 22.627], [7.654, 3.045, 20.592], [7.45, 6.347, 20.364], [4.327, 1.29, 24.639], [4.77, 4.739, 19.321], [3.184, 6.535, 24.214], [3.392, 4.696, 20.868], [4.165, 2.602, 16.609], [2.217, 6.418, 20.535], [9.999, 8.071, 17.187], [0.849, 4.774, 21.018], [0.776, 8.283, 21.023], [0.523, 4.79, 23.112], [3.425, 6.19, 18.821], [1.889, 8.288, 24.583], [9.62, 10.026, 19.238], [1.725, 7.511, 16.172], [8.436, 10.035, 24.215], [7.138, 1.29, 24.594], [10.185, 8.029, 19.232], [5.943, 9.037, 20.884], [4.329, 4.782, 24.634], [0.522, 8.289, 23.108], [5.77, 8.287, 23.115], [0.9, 9.922, 16.203], [8.719, 1.327, 20.874], [6.148, 4.558, 20.88], [4.751, 8.665, 18.712], [3.301, 9.615, 16.843], [1.914, 8.562, 18.878], [3.732, 3.135, 18.845], [0.929, 3.431, 17.242], [8.932, 6.195, 16.735], [4.953, 1.162, 17.932], [7.069, 3.113, 13.137], [5.27, 2.234, 14.982], [10.324, 7.484, 13.116], [9.077, 3.043, 19.09], [7.12, 0.294, 18.708], [5.99, 5.781, 16.883], [4.04, 6.859, 12.415], [2.156, 0.094, 16.911], [6.045, 1.372, 18.966], [5.105, 4.462, 16.976], [10.486, 4.634, 17.223], [8.438, 8.15, 20.54], [2.266, 3.694, 16.584], [0.45, 8.36, 16.012], [1.155, 3.271, 18.885], [4.88, 8.236, 20.136], [3.524, 8.337, 20.9], [6.384, 5.851, 18.426], [10.222, 8.182, 14.748], [6.511, 2.852, 18.827]]}, "structure_after_r2SCAN": {"cell_angstrom": [10.5, 10.5, 30.0], "elements": "O Si Si O O Si Si O O Si O O O O O O Si Si O O O O O Si O O O O O Si O O Si Si Si O O O O O Si O Si O O Si O Si O O O O O O Si Si Si O Si O Si O O O O O Si Si Si O O O O O Hf O O O O O Hf O Hf O Hf O O O O Hf O O O O O Hf O Hf Hf O Hf O O Hf Hf O O O O Hf O O Hf O O Hf Hf O Hf Hf O Hf Hf O O O Hf O O O O Hf O Hf O O Hf Hf O O O O O O O P Li O O O Li O O P O P P O O O O P O P O O O O", "tags": "100010010110110111110011000011111010011100101100100110011100101100100111222212212121221211222221122221211212112212211212111111212112211222111111111111111111111111111111", "positions_angstrom": [[1.052, 3.829, 10.817], [0.858, 0.258, 6.747], [0.683, 7.931, 6.399], [0.767, 7.976, 8.03], [4.445, 2.313, 12.666], [5.648, 7.048, 6.654], [1.409, 3.101, 6.812], [7.891, 4.931, 15.835], [6.904, 7.275, 5.602], [3.003, 1.729, 12.211], [0.105, 9.634, 12.224], [8.52, 2.298, 8.275], [3.251, 0.594, 15.936], [6.26, 0.556, 12.582], [2.857, 6.079, 8.119], [2.601, 0.162, 12.517], [2.561, 6.564, 12.221], [5.947, 1.949, 13.24], [9.273, 7.505, 11.448], [1.928, 9.121, 10.378], [10.346, 3.455, 6.554], [1.143, 9.414, 5.865], [1.942, 2.69, 13.008], [9.395, 9.149, 11.224], [4.306, 6.373, 5.998], [8.108, 4.556, 7.053], [7.948, 8.412, 7.686], [8.141, 2.042, 5.802], [8.033, 9.83, 11.57], [7.595, 2.504, 9.632], [8.378, 5.163, 11.963], [2.21, 6.41, 10.652], [5.183, 7.514, 11.347], [8.178, 8.204, 6.066], [6.5, 10.281, 11.107], [1.36, 10.481, 8.27], [1.685, 6.778, 5.872], [2.798, 1.915, 10.608], [6.476, 9.401, 9.666], [1.963, 7.999, 12.726], [8.206, 0.493, 6.355], [6.148, 6.028, 7.802], [8.513, 3.583, 12.237], [6.993, 0.261, 7.45], [1.632, 5.368, 12.914], [1.706, 9.429, 11.958], [1.627, 2.932, 8.399], [8.802, 3.104, 6.878], [9.916, 9.408, 9.728], [5.395, 8.51, 7.383], [6.852, 3.969, 9.304], [8.665, 2.79, 10.848], [4.622, 6.88, 9.936], [9.749, 0.4, 6.869], [2.838, 5.842, 6.525], [2.244, 3.241, 9.854], [8.106, 6.415, 11.004], [6.681, 6.948, 11.477], [6.639, 9.308, 8.119], [1.596, 1.596, 6.179], [1.001, 3.88, 12.438], [2.412, 4.269, 6.24], [5.231, 9.101, 11.612], [6.654, 1.31, 10.192], [9.667, 7.594, 5.876], [8.064, 9.692, 5.36], [3.364, 5.923, 9.611], [0.899, 9.18, 9.12], [7.376, 5.182, 8.37], [8.255, 6.087, 9.423], [9.992, 3.586, 12.993], [3.482, 4.31, 9.839], [5.416, 5.796, 22.591], [5.086, 7.545, 24.402], [3.937, 9.296, 23.976], [7.894, 4.046, 24.356], [9.363, 4.076, 20.658], [10.339, 7.549, 24.399], [7.937, 9.299, 22.396], [2.337, -0.275, 18.124], [1.273, 0.546, 22.869], [6.745, 0.562, 20.375], [6.53, 4.045, 22.877], [9.589, 5.636, 18.659], [3.94, 2.296, 23.973], [2.642, 4.051, 24.352], [0.778, 1.394, 16.784], [7.943, 5.79, 22.394], [6.093, 6.095, 20.162], [8.521, 9.369, 20.282], [5.413, 2.296, 22.583], [5.412, 9.299, 22.591], [10.664, 5.8, 22.586], [2.641, 0.546, 24.342], [10.338, 4.051, 24.402], [2.866, 9.29, 20.156], [1.551, 5.615, 18.901], [9.193, 5.796, 23.979], [6.528, 0.548, 22.881], [10.336, 0.542, 24.397], [9.191, 2.297, 23.984], [5.698, 6.175, 16.346], [2.688, 2.3, 22.39], [3.174, 2.153, 20.264], [4.002, 6.993, 17.195], [7.943, 2.297, 22.398], [4.045, 0.346, 20.387], [10.664, 2.3, 22.594], [1.555, 0.567, 20.53], [10.911, 0.665, 18.826], [10.657, 9.296, 22.581], [7.897, 7.546, 24.348], [10.804, 4.058, 19.174], [2.688, 9.293, 22.389], [2.692, 5.796, 22.389], [8.352, 2.31, 20.348], [8.17, 5.615, 20.126], [5.082, 0.551, 24.402], [5.477, 4.053, 19.112], [3.94, 5.795, 23.977], [4.112, 4.011, 20.656], [4.692, 1.961, 16.507], [2.944, 5.747, 20.278], [10.744, 7.382, 17.052], [1.585, 3.99, 20.776], [1.52, 7.561, 20.796], [1.278, 4.05, 22.875], [4.14, 5.502, 18.59], [2.644, 7.548, 24.346], [10.299, 9.283, 19.04], [2.398, 6.809, 15.928], [9.191, 9.295, 23.978], [7.894, 0.55, 24.357], [10.867, 7.289, 19.037], [6.665, 8.32, 20.635], [5.084, 4.042, 24.396], [1.277, 7.55, 22.871], [6.526, 7.547, 22.877], [1.56, 9.198, 15.917], [9.413, 0.593, 20.656], [6.871, 3.844, 20.669], [5.461, 7.949, 18.477], [3.96, 8.904, 16.602], [2.689, 7.793, 18.682], [4.375, 2.466, 18.647], [1.522, 2.705, 16.996], [9.676, 5.326, 16.374], [5.571, 0.439, 17.775], [7.186, 3.03, 13.035], [5.684, 1.865, 14.872], [10.497, 7.135, 12.9], [9.753, 2.306, 18.868], [7.799, -0.413, 18.47], [6.689, 5.043, 16.68], [4.166, 6.704, 12.431], [2.799, -0.639, 16.655], [6.702, 0.638, 18.75], [5.742, 3.785, 16.877], [11.083, 3.908, 17.002], [9.144, 7.41, 20.354], [2.851, 3.022, 16.354], [1.101, 7.631, 15.805], [1.803, 2.522, 18.627], [5.598, 7.519, 19.896], [4.263, 7.625, 20.69], [7.112, 5.146, 18.219], [10.729, 7.396, 14.652], [7.159, 2.123, 18.625]]}, "run_times": ["melt and quench of 2 cells with the learned potential PET-MAD, 64 runs (168 atoms): 2,181 to 4,657 s each on 4 vCPUs (AMD EPYC, Intel Xeon).", "r²SCAN relaxation, 128 runs (168 atoms): 106 to 568 s each on 16 vCPUs (AMD EPYC, Intel Xeon).", "HSE06 single point, 4 runs (168 atoms): 390 to 736 s each on 16 vCPUs (AMD EPYC, Intel Xeon)."]}